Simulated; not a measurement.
{"subject": "A step of wet etching: the Ti–O bond of Ti(OH)₃–OTi(OH)₃, attacked in water by water, with 2 further water molecules", "context": "The cluster is a free molecule that stands for one site of TiO₂, with no lattice to hold it. A metal starts with at most four neighbours here, fewer than it has in many solids, and so may react far more easily than its film. Its levels include its uptake of water, which is taken to be fast, so they aren't like for like with a nonmetal's. It can take up only the case's own few waters, which it shares with any second metal, so it may still have too few. The etchant is met in rinses and every aqueous bath. Clusters and etchants are crossed systematically, so this needn't be a workable etch, and one step's rate isn't a film's etch rate.", "cluster_smiles": "[OH][Ti]([OH])([OH])[O:2][Ti:1]([OH])([OH])[OH]", "etchant_smiles": "[OH2:3]", "numbered_atoms": "1 is the centre, 2 leaves it, and 3 or an atom like it attacks. Protons on N, O, S and halogens are free to move, so the names are of the starting forms.", "total_charge": 0, "method": {"search": "A learned potential (OrbMol-v2), with a correction for the solvent that we fitted to DFT, searched at random for the complexes, intermediates and saddles, with protons passing directly or by way of the other molecules. It kept only paths on which the named etchant breaks the named bond, though a water may bind the centre too, and which leave the cluster's other bonds whole. So an attack by another of the molecules, on another bond or on a capping group may be faster. It also left out structures with a further bridge to a metal, which can be much lower. Most of that search ran on a quicker network that we taught to copy the potential, which then refined the lowest. A second search tried more of the waters on each metal, and other ways of sharing them and their protons, at the minima and saddles of the likelier paths, and a third did so again at those that then seemed to decide the barrier. DFT converged those that seemed clearly lower, and ωB97M-V chose among them. B3LYP-D4 binds each of a metal's ligands about 10 kJ/mol more weakly than ωB97M-V. That, and its liking for H₃O⁺, were then allowed for in choosing those forms, the paths and the side wells. All structures are closed shells, so no path by way of radicals, or of the solid's own electrons and holes, was searched.", "structures_and_vibrations": "B3LYP-D4 in PySCF, in a C-PCM continuum of water with SMD's radii (but at least 2 Å for metals), then converged the lowest candidates, followed each saddle downhill to both its ends by relaxations in short steps, and gave the vibrations, by differences of its forces. Its basis is def2-SVP on H to F, and def2-TZVP on heavier atoms without the main groups' f functions, with diffuse functions on N, chalcogens and halogens. Every structure, vibration and energy here is from DFT or beyond. ", "energies": "Final energies are single points by PySCF, in the def2-TZVPD basis with density fitting, in SMD's continuum of water at 25 °C, with SMD18's radii for Br and I and at least 2 Å for each metal. Elements past Kr have def2's scalar-relativistic core potentials, and there is no other relativity, no spin–orbit coupling and no counterpoise correction. The second continuum is C-PCM, with 1.2 times the van der Waals radii (1.32 Å for H, and at least 2.4 Å for metals) and no surface tensions. The values in a vacuum are on the same structures. There most ions with two or more negative charges don't bind their last electrons, which only the basis holds in. CCSD(T) is a composite estimate of its basis limit in a vacuum, with ωB97M-V's solvation energy added: Hartree–Fock in quadruple zeta, MP2's correlation extrapolated from triple and quadruple zeta (both by PySCF), and Psi4's DLPNO-CCSD(T) less its local MP2 in triple zeta, with its normal cut-offs, but for a tight one on pairs and looser ones on triples. The bases are jun-cc-pV(n+d)Z for H, B to F and Al to Cl, cc-pwCVnZ for the d block, and aug-cc-pwCVnZ less its highest diffuse shell for the heavier p block, with core potentials from Cu on. The d block's outer cores and the heavier p block's d shells are correlated, and other cores are frozen. On 14 small reactions of ours, the local approximation was 0.014 eV (0.6% of their mean size) from canonical CCSD(T) on average, and at most 0.04 eV (3%), and bound every complex a little too weakly.", "charges_and_bond_orders": "Charges, Wiberg's bond orders (both in intrinsic atomic orbitals) and frontier levels are ωB97M-V's in SMD. Atoms are numbered by their lines in that point's own structure, and angles are in degrees.", "free_energies": "A free energy adds to each method's energy the zero-point and thermal terms of a rigid rotor and harmonic oscillator, with Grimme's free-rotor entropy for soft modes, at 1 mol/L. Each state is the lowest arrangement that was found for it, with no symmetry number or entropy of conformers, so values are for one bond. Changes of conformer and of hydrogen bonds, the moves of protons away from an intermediate's centre or within the reactants' and products' complexes, and a metal's uptake of water are all taken to be fast.", "barriers_and_rates": "The barrier is the largest rise in free energy along the path, from the separate reactants, their complex, or any intermediate that is reached before that rise's top. B3LYP-D4, with estimated thermal terms, judges which minima off the path are so reached. But where such a minimum seemed deep enough to raise the barrier, and its way in lay within about 30 kJ/mol of that top, ωB97M-V at 25 °C settles it for all methods. Every method's barrier is along the path that is lowest by ωB97M-V, which needn't be its own lowest. Rates are Eyring's, with no tunnelling or recrossing. The continuum is that of pure water at 25 °C at every temperature, which is a rough stand-in for a hot or concentrated bath, and its own entropy is counted in the energy. Bringing molecules together costs a gas's entropy here, so a barrier from the separate reactants probably grows too fast with temperature, by roughly 15 kJ/mol in 100 K, and these rates give no reliable activation energy."}, "known_errors": "These calculations missed their check against measurements, in every method. On 31 measured rates of molecules in water, ωB97M-V's barriers are 13 kJ/mol (17%) off on average, which is over a hundredfold in rate. It orders 49 of 53 clearly different pairs of molecules' rates rightly, but its differences are about as far off as the measured ones are large. Against 19 etch rates of Si, Ge and their compounds, each taken as one site's barrier, it's 27 kJ/mol (30%) off, and orders only 16 of 21 clear pairs rightly, so it doesn't predict selectivities. Its 22 activation energies are 30 kJ/mol (51%) too low on average. No molecule tested an oxidation, fluoride's attack on Si, or any bond of Si or Ge but Si–O, and nothing tested HfO₂, ZrO₂, a low-k film or any III–V compound but AlN. For metals, ωB97M-V's barriers are 15 kJ/mol (29%) too low on average for eight exchanges on dissolved Al and Ga. Against nine etch rates of metals' oxides they are 44 (54%) too low, and order only 8 of 14 clear pairs rightly. In our own tests, three new searches in place of the one, with an earlier and less thorough way of following them up, moved 102 barriers by 4 kJ/mol (6%) on average, 13 of them by over 10, and by at most 26. Converging and vibrating the structures again in a triple-zeta basis on every atom moved 21 smaller cases' barriers by 1.2 kJ/mol (1.4%) on average, and by at most 4. The forces leave out the grid's response. Adding it, on a finer grid, moved 34 structures' free energies by 0.3 kJ/mol on average (0.4% of a typical barrier), and by at most 3.", "separate_reactants": {"about": "The zero of every level is the cluster alone at 1 mol/L, and the etchant together with its waters at 18.4 mol/L, which is pure water's 55.3 shared among such clusters, each in the continuum. Its metal has taken up no more water there, so the other levels include any that it then binds.", "cluster": {"centre": "Ti6", "centre's_charge": 1.53, "centre's_neighbours": [{"atoms": "Ti6–O5", "group": "O(Ti), which leaves", "length_ang": 1.803, "bond_order": 0.99, "charge": -0.75, "hydrogen_bonds_accepted": 0}, {"atoms": "Ti6–O7", "group": "OH", "length_ang": 1.813, "bond_order": 0.99, "charge": -0.79, "hydrogen_bonds_accepted": 0, "angle_from_the_leaving_atom": 113}, {"atoms": "Ti6–O8", "group": "OH", "length_ang": 1.843, "bond_order": 0.87, "charge": -0.8, "hydrogen_bonds_accepted": 1, "angle_from_the_leaving_atom": 102}, {"atoms": "Ti6–O9", "group": "OH", "length_ang": 1.822, "bond_order": 0.96, "charge": -0.8, "hydrogen_bonds_accepted": 0, "angle_from_the_leaving_atom": 112}], "highest_filled_eV": -11.124, "lowest_empty_eV": 0.459}, "etchant_with_its_waters": {"molecules": "3 H₂O", "highest_filled_eV": -11.383}}, "mechanism": "hydrolysis, in which the metal's uptake of water isn't counted as a step of its own", "lowest_path_found": [{"point": "the reactants' complex", "molecules": "Ti₂H₁₀O₉ + H₂O", "free_energy_at_25_C_kJ_per_mol": {"ωB97M-V": 4.1, "PBE0-D3(BJ)": 11.5, "r²SCAN-D4": -1.5, "LC-ωPBE-D3(BJ)": 12.5, "ωB97M-V in C-PCM": -6.8}, "energy_without_thermal_terms_by_ωB97M-V_kJ_per_mol": -65.5, "centre": "Ti6", "centre's_charge": 1.52, "centre's_neighbours": [{"atoms": "Ti6–O5", "group": "O(Ti), which leaves", "length_ang": 1.829, "bond_order": 0.9, "charge": -0.75, "hydrogen_bonds_accepted": 0}, {"atoms": "Ti6–O7", "group": "OH", "length_ang": 1.866, "bond_order": 0.85, "charge": -0.78, "hydrogen_bonds_accepted": 1, "angle_from_the_leaving_atom": 94}, {"atoms": "Ti6–O8", "group": "OH", "length_ang": 1.853, "bond_order": 0.88, "charge": -0.83, "hydrogen_bonds_accepted": 0, "angle_from_the_leaving_atom": 120}, {"atoms": "Ti6–O9", "group": "OH", "length_ang": 1.854, "bond_order": 0.88, "charge": -0.83, "hydrogen_bonds_accepted": 0, "angle_from_the_leaving_atom": 120}, {"atoms": "Ti6–O11", "group": "OH₂", "length_ang": 2.217, "bond_order": 0.27, "charge": -0.74, "hydrogen_bonds_accepted": 0, "angle_from_the_leaving_atom": 83}]}, {"point": "saddle 1", "what": "Between the two ends of its descents, Ti6–O5 breaks.", "unstable_mode_per_cm": "55i", "that_mode_mostly_changes": ["O5–Ti6"], "free_energy_at_25_C_kJ_per_mol": {"ωB97M-V": 40.9, "PBE0-D3(BJ)": 52.0, "r²SCAN-D4": 33.8, "LC-ωPBE-D3(BJ)": 49.4, "ωB97M-V in C-PCM": 32.2}, "energy_without_thermal_terms_by_ωB97M-V_kJ_per_mol": -23.5, "centre": "Ti6", "centre's_charge": 1.52, "centre's_neighbours": [{"atoms": "Ti6–O5", "group": "OH(Ti), which leaves", "length_ang": 2.94, "bond_order": 0.06, "charge": -0.8, "hydrogen_bonds_accepted": 0}, {"atoms": "Ti6–O7", "group": "OH", "length_ang": 1.79, "bond_order": 1.06, "charge": -0.79, "hydrogen_bonds_accepted": 0, "angle_from_the_leaving_atom": 79}, {"atoms": "Ti6–O8", "group": "OH", "length_ang": 1.862, "bond_order": 0.81, "charge": -0.81, "hydrogen_bonds_accepted": 1, "angle_from_the_leaving_atom": 73}, {"atoms": "Ti6–O9", "group": "OH", "length_ang": 1.815, "bond_order": 1.02, "charge": -0.77, "hydrogen_bonds_accepted": 0, "angle_from_the_leaving_atom": 172}, {"atoms": "Ti6–O10", "group": "OH", "length_ang": 1.841, "bond_order": 0.9, "charge": -0.83, "hydrogen_bonds_accepted": 0, "angle_from_the_leaving_atom": 69}]}, {"point": "the products' complex", "molecules": "2 TiH₆O₅", "free_energy_at_25_C_kJ_per_mol": {"ωB97M-V": 32.3, "PBE0-D3(BJ)": 40.1, "r²SCAN-D4": 27.1, "LC-ωPBE-D3(BJ)": 39.8, "ωB97M-V in C-PCM": 26.5}, "energy_without_thermal_terms_by_ωB97M-V_kJ_per_mol": -34.4, "centre": "Ti6", "centre's_charge": 1.53, "centre's_neighbours": [{"atoms": "Ti6–O5", "group": "OH₂(Ti), which leaves", "length_ang": 3.854, "bond_order": 0, "charge": -0.74, "hydrogen_bonds_accepted": 0}, {"atoms": "Ti6–O7", "group": "OH", "length_ang": 1.848, "bond_order": 0.93, "charge": -0.81, "hydrogen_bonds_accepted": 0}, {"atoms": "Ti6–O8", "group": "OH", "length_ang": 1.892, "bond_order": 0.75, "charge": -0.82, "hydrogen_bonds_accepted": 1}, {"atoms": "Ti6–O9", "group": "OH", "length_ang": 1.808, "bond_order": 1.01, "charge": -0.8, "hydrogen_bonds_accepted": 0}, {"atoms": "Ti6–O10", "group": "OH", "length_ang": 1.857, "bond_order": 0.89, "charge": -0.83, "hydrogen_bonds_accepted": 0}, {"atoms": "Ti6–O11", "group": "OH₂", "length_ang": 2.236, "bond_order": 0.25, "charge": -0.74, "hydrogen_bonds_accepted": 0}]}], "barrier": {"at_25_C_kJ_per_mol": {"ωB97M-V": 40.9, "PBE0-D3(BJ)": 52.0, "r²SCAN-D4": 35.3, "LC-ωPBE-D3(BJ)": 49.4, "ωB97M-V in C-PCM": 39.0}, "range_over_the_methods_kJ_per_mol": 16.7, "that_range_as_percent_of_ωB97M-V's_barrier": 41, "by_ωB97M-V_it_runs": "from the separate reactants to saddle 1", "its_parts_by_ωB97M-V_kJ_per_mol": {"energy_in_a_vacuum": -49.0, "the_continuum": 25.4, "zero_point_energy": 11.7, "thermal_enthalpy": -5.6, "minus_T_times_entropy": 58.3}, "the_same_rise_by_the_structures'_B3LYP-D4_kJ_per_mol": 53.6}, "rates": [{"celsius": 25, "barrier_by_ωB97M-V_kJ_per_mol": 40.9, "log10_of_the_rate_per_second_in_pure_water": {"ωB97M-V": 5.6, "PBE0-D3(BJ)": 3.7, "r²SCAN-D4": 6.6, "LC-ωPBE-D3(BJ)": 4.1, "ωB97M-V in C-PCM": 6.0}}, {"celsius": 80, "barrier_by_ωB97M-V_kJ_per_mol": 51.3, "log10_of_the_rate_per_second_in_pure_water": {"ωB97M-V": 5.3, "PBE0-D3(BJ)": 3.6, "r²SCAN-D4": 6.3, "LC-ωPBE-D3(BJ)": 4.0, "ωB97M-V in C-PCM": 6.6}}, {"celsius": 160, "barrier_by_ωB97M-V_kJ_per_mol": 66.4, "log10_of_the_rate_per_second_in_pure_water": {"ωB97M-V": 5.0, "PBE0-D3(BJ)": 3.6, "r²SCAN-D4": 5.8, "LC-ωPBE-D3(BJ)": 3.9, "ωB97M-V in C-PCM": 6.0}}], "net_reaction": {"about": "That bond's reaction with the neutral reagent, between separate molecules in the continuum with no explicit water, each at 1 mol/L but for water, which is pure. Against eight measured equilibria, ωB97M-V's net reactions are 28 kJ/mol (109%) too favourable for the four in which HF replaces a borate's OH, and 6 (47%) off on average for the rest.", "smiles": "O + [OH][Ti]([OH])([OH])[O][Ti]([OH])([OH])[OH] >> [OH][Ti]([OH])([OH])[OH] + [OH][Ti]([OH])([OH])[OH]", "free_energy_at_25_C_kJ_per_mol": {"ωB97M-V": 10.6, "PBE0-D3(BJ)": 14.3, "r²SCAN-D4": 14.1, "LC-ωPBE-D3(BJ)": 12.0, "CCSD(T)": 25.3, "ωB97M-V in C-PCM": 9.7}, "energy_without_thermal_terms_by_ωB97M-V_kJ_per_mol": 41.7}, "starts_in_the_search": 11649, "series": ["M(OH)₃–OM(OH)₃, in which what changes is the element M", "Ti(OH)₃–OTi(OH)₃ with each etchant"], "structures_ang": {"the separate cluster": ["O -1.790 0.089 1.139", "Ti -1.067 1.429 0.166", "O -0.587 2.858 1.194", "O -2.197 2.038 -1.131", "O 0.405 0.627 -0.563", "Ti 1.207 -0.985 -0.468", "O 2.856 -0.917 0.282", "O 0.030 -1.947 0.574", "O 1.415 -1.752 -2.107", "H -1.312 -0.775 1.121", "H -0.229 2.789 2.094", "H -2.827 1.477 -1.610", "H 3.134 -0.312 0.989", "H 0.258 -2.747 1.076", "H 0.703 -1.872 -2.757"], "the reactants' complex": ["O -0.080 -1.364 2.294", "Ti -0.308 -1.732 0.484", "O 1.360 -2.487 0.175", "O -1.749 -2.886 0.654", "O -0.607 -0.019 -0.050", "Ti -0.113 1.366 -1.137", "O -0.059 0.299 -2.668", "O 1.663 1.888 -1.211", "O -1.386 2.594 -1.690", "O 0.742 1.177 2.811", "O -0.235 2.531 0.744", "O -0.543 -2.155 -1.726", "H 0.145 -2.047 2.946", "H 1.981 -2.545 0.918", "H -2.125 -3.284 -0.146", "H 0.263 0.589 -3.535", "H 2.000 2.563 -0.601", "H -1.753 2.517 -2.585", "H 0.445 0.239 2.685", "H 0.366 1.452 3.661", "H 0.144 2.063 1.545", "H 0.141 3.425 0.740", "H 0.028 -2.856 -2.075", "H -0.321 -1.329 -2.236"], "saddle 1": ["O -1.190 -1.350 -0.627", "Ti -0.922 -0.157 1.364", "O -2.179 -1.402 1.926", "O 0.687 -1.046 1.708", "O -0.193 1.053 0.129", "Ti 2.146 0.394 -1.527", "O 2.563 -0.463 -0.012", "O 0.663 -0.394 -2.332", "O 3.543 0.214 -2.670", "O 1.968 2.217 -1.335", "O -2.935 0.866 0.496", "O -1.030 0.915 2.867", "H -0.508 -1.078 -1.296", "H -0.437 1.678 2.963", "H 0.807 -1.647 2.460", "H 1.901 -0.726 0.696", "H 0.728 -0.810 -3.206", "H 4.231 -0.469 -2.601", "H -0.667 1.298 -0.680", "H 1.324 2.486 -0.656", "H -2.856 1.829 0.406", "H -3.690 0.728 1.090", "H -2.844 -1.825 1.363", "H -1.110 -2.310 -0.527"], "the products' complex": ["O -1.747 0.899 -3.071", "Ti -0.428 0.063 -2.144", "O -1.506 -1.026 -1.054", "O 0.286 1.576 -1.314", "O 1.140 -1.073 -1.108", "Ti 0.408 0.334 2.404", "O 1.765 1.292 3.216", "O 1.546 -0.880 1.505", "O -0.343 1.577 1.327", "O -0.430 -0.090 4.006", "O -1.132 -1.059 1.575", "O 0.430 -0.675 -3.609", "H -2.216 0.639 -3.878", "H -2.464 -0.946 -1.185", "H -1.247 -1.057 0.581", "H 2.281 1.968 2.750", "H 2.496 -0.738 1.635", "H -0.115 1.621 0.359", "H 2.021 -0.987 -1.503", "H -1.291 -0.534 3.998", "H 1.270 -0.995 -0.116", "H -1.013 -1.988 1.826", "H 0.191 -0.368 -4.497", "H 0.098 2.445 -1.703"]}, "run_times": ["search by a learned potential (OrbMol-v2) plus a model of solvation (24 atoms): 521 s on 32 vCPUs (AMD EPYC).", "convergence of saddles, with the descents to their ends, by B3LYP-D4 in C-PCM water, in PySCF, 2 runs (24 atoms): 542 to 852 s each on 8 vCPUs (AMD EPYC, Intel Xeon).", "relaxation of the lowest candidates by B3LYP-D4 in C-PCM water, in PySCF, 6 runs (15 to 24 atoms): 135 to 840 s each on 8 vCPUs (AMD EPYC, Intel Xeon).", "search by a learned potential (OrbMol-v2) plus a model of solvation, 5 runs (9 to 24 atoms): 87 to 757 s each on 16 vCPUs (AMD EPYC, Intel Xeon).", "vibrations by B3LYP-D4 in C-PCM water, in PySCF, 4 runs (15 to 24 atoms): 313 to 1,006 s each on 16 vCPUs (AMD EPYC).", "def2-TZVPD single points in PySCF, in four functionals in SMD water, and in ωB97M-V also in C-PCM and a vacuum, 7 runs (24 atoms): 676 to 831 s each on 8 vCPUs (AMD EPYC).", "relaxation of the lowest candidates by B3LYP-D4 in C-PCM water, in PySCF, 3 runs (3 to 9 atoms): 17 to 163 s each on 4 vCPUs (AMD EPYC).", "vibrations by B3LYP-D4 in C-PCM water, in PySCF, 3 runs (3 to 9 atoms): 7 to 149 s each on 4 vCPUs (AMD EPYC, Intel Xeon).", "search by a learned potential (OrbMol-v2) plus a model of solvation, 2 runs (3 to 9 atoms): 10 to 205 s each on 4 vCPUs (AMD EPYC, Intel Xeon).", "def2-TZVPD single points in PySCF, in four functionals in SMD water, and in ωB97M-V also in C-PCM and a vacuum, 4 runs (3 to 15 atoms): 18 to 500 s each on 4 vCPUs (AMD EPYC)."]}